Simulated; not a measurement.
{"formula": "Sr2Pd2Ge", "space_group": "Fdd2", "property": "surface energy and work function", "of": {"face": "(0 1 0)", "terminations": ["Ge, with Sr at 0.75 Å beneath it as cut", "Sr, with 2 Pd at 1.22 Å beneath it as cut"]}, "method": {"name": "r²SCAN on a slab", "program": "dft", "known_error": "In our r²SCAN tests, work functions were 0.2 eV too low on average and up to 0.7 (37 faces of 16 crystals), and five elements' mean surface energies within 21% of measurement; compounds' are untested."}, "notes": ["The surface stress is rough: in our test on one face of a metal, it went from 0.8 to 1.9 N/m with the mesh and the thickness.", "The cut breaks 13.2 Sr–Ge (3.38 to 3.67 Å), 13.2 Sr–Pd (3.22 to 3.24 Å), 9.9 Sr–Sr (3.72 to 3.76 Å) and 6.6 Pd–Ge (2.55 to 2.58 Å) bonds per nm², for the two new faces together.", "The slab's two sides differ, so its energy and stress are their means, and any pair of numbers is in the order of the terminations.", "The slab is bare and stoichiometric. A learned potential (PET-OMat) chose its cut and starting positions, from which r²SCAN relaxed it, with its middle held. A reconstruction may have been missed, and no other thickness was tried."], "structure": {"cell": {"a": 10.353, "b": 15.76, "c": 5.863}, "sites": [["Sr", "16b", 0.0834, 0.2025, 0], ["Pd", "16b", 0.0911, 0.1268, 0.4974], ["Ge", "8a", 0, 0, 0.2716]], "relaxed_in": "r²SCAN", "starting_structure": "a calculated one, made by putting other elements into a structure from the Materials Project or the Crystallography Open Database and relaxing it with the learned potential PET-OMat", "slab": {"atoms": 20, "thickness_A": 15.8, "surface_cell": {"a": 5.86, "b": 5.95, "gamma": 119.5}}}, "values": {"mean_surface_energy_J_per_m2": 0.93, "work_function_eV": [3.09, 2.24], "mean_tensile_surface_stress_averaged_over_directions_N_per_m": 1.2, "outer_atoms_move_out_from_slab_middle_A": [{"Ge": -0.25}, {"Sr": -0.12}]}, "ground_state": {"method": "r²SCAN", "program": "dft", "energy_above_hull_meV_per_atom": 0, "magnetic_order": "none"}, "notes_on_the_results": {"notes": ["Another cut of this face gives 0.93 J/m²."]}, "run_times": {"this_property": ["The learned potential PET-OMat, first guess at the structure, which DFT may not use (10 atoms): 7 s on 4 vCPUs (AMD EPYC).", "The learned potential PET-OMat, screening and relaxations of candidate slabs, 3 runs (at most 112 atoms): from 40 s (1 face) to 2.7 min (13 faces) on 16 vCPUs, summing to 4.1 min.", "r²SCAN relaxation in a fixed cell, 2 runs (cell with vacuum): 7 s (30 atoms, 35 k-points, 5 steps) and 12 s (60 atoms, 20 k-points, 6 steps) on one H100 GPU.", "r²SCAN relaxation in a fixed cell, 5 runs (cell with vacuum, 5 steps): from 90 s (20 atoms, 49 k-points) to 6.3 min (60 atoms, 20 k-points) on 16 vCPUs (Intel Xeon), summing to 18 min.", "r²SCAN single point, 13 runs: from 41 s (10 atoms, 980 k-points) to 5.8 min (60 atoms, 40 k-points, cell with vacuum) on 16 vCPUs, summing to 34 min.", "r²SCAN single point (10 atoms, 910 k-points): 3.0 min on 4 vCPUs (AMD EPYC 9R45).", "Together these used 15 vCPU-hours and 19 s of an H100.", "These runs were for 7 cuts of its faces together."]}}